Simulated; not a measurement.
{"formula": "CsPO2F2", "space_group": "Pnma", "property": "Seebeck coefficient against doping and temperature", "of": {"carriers": "holes"}, "method": {"name": "Boltzmann equation at a constant relaxation time, on r²SCAN's bands with spin–orbit coupling", "program": "The DFT code and BoltzTraP2 26.3.1", "known_error": "In our only tests with gaps over 1 eV in r²SCAN, on three oxides and TiCoSb, whose gaps reach 2.2 eV, it fell short of all 14 measured coefficients, typically by a third. Our checks add no k-points between the lines that a note describes, so a value can occasionally be off by several times what they show, above all where many bands cross near an edge, as in a supercell."}, "notes": ["Each mass is that of one parabolic band with as many holes and the same conductivity or Seebeck coefficient.", "The values without an axis are for grains of all orientations side by side.", "While one sign of carrier conducts, the coefficient depends on how the relaxation time changes with energy, and not on its length. The second set of values has scattering in proportion to the density of states, which in doped crystals missed measurements by more, nearly always falling short, and sometimes had the wrong sign.", "Doping only moves the Fermi level in the static crystal's bands, which is crude at 10²¹ per cm³. Phonon drag and polarons are left out, and whether the crystal can be so doped or so heated isn't calculated.", "The remaining notes are on the crystal's structure and ground state.", "The gap in r²SCAN is typically 20 to 30% too narrow, by our tests."], "caution": "Some of these results are doubtful; see the notes after them.", "structure": {"cell": {"a": 8.315, "b": 6.882, "c": 8.019}, "sites": [["Cs", "4c", 0.1328, 0.25, 0.1432], ["P", "4c", 0.1197, 0.25, 0.6814], ["O", "8d", 0.1188, 0.0619, 0.7699], ["F", "4c", 0.2643, 0.25, 0.5535], ["F", "4c", 0.4811, 0.25, 0.9528]], "relaxed_in": "r²SCAN", "starting_structure": "a measured one from the Crystallography Open Database"}, "values": {"net_doping_per_cm3": [1e+18, 1e+19, 1e+20, 1e+21], "seebeck_coefficient_microvolt_per_K": {"300 K": [803, 604, 406, 206], "600 K": [832, 634, 435, 234], "900 K": [847, 648, 450, 249]}, "seebeck_coefficient_with_scattering_by_density_of_states_microvolt_per_K": {"300 K": [798, 600, 402, 206], "600 K": [834, 636, 437, 236], "900 K": [850, 651, 453, 252]}, "seebeck_coefficient_by_axis_microvolt_per_K": {"a": {"300 K": [818, 620, 421, 221], "600 K": [840, 642, 443, 241], "900 K": [854, 655, 457, 255]}, "b": {"300 K": [803, 604, 406, 205], "600 K": [831, 632, 434, 232], "900 K": [847, 649, 450, 249]}, "c": {"300 K": [792, 593, 395, 195], "600 K": [828, 629, 430, 230], "900 K": [840, 641, 442, 241]}}, "conductivity_over_relaxation_time_1e18_per_ohm_m_s": {"300 K": [0.0009, 0.009, 0.089, 0.82], "600 K": [0.00053, 0.0053, 0.052, 0.49], "900 K": [0.00038, 0.0038, 0.037, 0.36]}, "conductivity_over_relaxation_time_by_axis_1e18_per_ohm_m_s": {"a": {"300 K": [0.00055, 0.0055, 0.055, 0.52], "600 K": [0.00035, 0.0035, 0.035, 0.34], "900 K": [0.00026, 0.0026, 0.026, 0.25]}, "b": {"300 K": [0.0014, 0.014, 0.14, 1.3], "600 K": [0.00084, 0.0084, 0.083, 0.79], "900 K": [0.0006, 0.006, 0.059, 0.56]}, "c": {"300 K": [0.0007, 0.007, 0.07, 0.62], "600 K": [0.00039, 0.0039, 0.039, 0.36], "900 K": [0.00027, 0.0027, 0.027, 0.25]}}, "fermi_level_below_the_valence_band_top_eV": {"300 K": [-0.2, -0.14, -0.08, -0.02], "600 K": [-0.44, -0.32, -0.2, -0.08], "900 K": [-0.69, -0.51, -0.33, -0.15]}, "conductivity_mass_in_electron_masses": {"300 K": [31, 31, 32, 34], "600 K": [53, 53, 54, 57], "900 K": [75, 75, 75, 79]}, "seebeck_mass_in_electron_masses": {"300 K": [11, 11, 11, 10], "600 K": [6.9, 6.9, 6.8, 6.4], "900 K": [5.1, 5.1, 5.1, 4.8]}, "highest_power_factor_over_relaxation_time_1e10_W_per_m_K2_s": {"300 K": 3.5, "600 K": 2.7, "900 K": 2.2}, "doping_at_that_power_factor_per_cm3": {"300 K": 1e+21, "600 K": 1e+21, "900 K": 1e+21}, "seebeck_coefficient_at_that_power_factor_microvolt_per_K": {"300 K": 206, "600 K": 234, "900 K": 249}, "gap_of_these_bands_eV": 6.16}, "ground_state": {"method": "r²SCAN", "program": "dft", "energy_above_hull_meV_per_atom": 0, "magnetic_order": "none"}, "notes_on_the_results": {"notes": ["The holes are so heavy that they may hop rather than move in bands, which the calculation assumes.", "The bands have a gap of 6.16 eV, against a gap of 6.16 eV without spin–orbit coupling.", "Within 0.3 eV of their top, the valence bands have maxima at the zone-boundary point k = (0.5, 0, 0.5) (one valley, shared by 2 bands, 0.01 eV lower) and at the zone-boundary point k = (0.5, 0.5, 0) (one valley, 0.09 eV lower). Here k is in the reciprocal axes of the conventional cell. Valleys with a barrier of under 15 meV between them count as one. Where two bands cross, the interpolation can make the crossing look like a valley.", "The sums count the calculated bands' states within 1.2 eV of the band edges, with BoltzTraP2's limit on the Fermi function's argument (fd._FD_XMAX) set to 60. For the second set, our script finds the mean squared velocity at each energy in bins of 0.005 meV, on up to eight randomly shifted k-meshes.", "BoltzTraP2 interpolated the bands from 253 k-points that symmetry leaves distinct, and misses further points near the edges by about 1 meV. The crystal's lattice planes lie up to 8.3 Å apart, so each k-point near a band edge was put on a line of 12 across the zone, at right angles to those planes. As a check, the sums were repeated with lines of half as many, and with a Fourier series that is smoother from one line to the next, each time with other random shifts. That changes the given tables of Seebeck coefficients and conductivities by 2% or less, with a coefficient's size taken as at least 86 μV/K and at most 500.", "The highest power factor is sought among the dopings of 10¹⁷ to 10²¹ per cm³ that give the coefficient the carriers' own sign, and leave the Fermi level within 0.5 eV of the gap. At 300, 600 and 900 K it is still rising at one of those limits."]}, "run_times": {"this_property": ["r²SCAN+SOC single point with band energies, 3 runs (24 atoms, 24 k-points): from 33 s (bands at 26 k-points) to 67 s (bands at 61 k-points) on 16 vCPUs (AMD EPYC), summing to 2.2 min.", "r²SCAN+SOC single point with band energies (24 atoms, 24 k-points, bands at 183 k-points): 5.4 min on 16 vCPUs (Intel Xeon).", "BoltzTraP2, band interpolation and Boltzmann transport, 3 runs (24 atoms, 12 bands): from 16 s (179 irreducible k-points) to 18 s (253 irreducible k-points) on 4 vCPUs (Intel Xeon), summing to 52 s.", "BoltzTraP2, band interpolation and search for valleys (24 atoms, 12 bands, 76 irreducible k-points): 2 s on 4 vCPUs (Intel Xeon).", "Together these used 2.1 vCPU-hours."]}}